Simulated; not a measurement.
{"formula": "Y8CuAg2", "space_group": "C2/m", "property": "plasma frequency and Fermi velocity", "method": {"name": "r²SCAN", "program": "The DFT code and BoltzTraP2 26.3.1", "known_error": "In our tests on 28 metals, its plasma frequencies missed the measured ones by 13% in the median and were mostly too high, most of all in the magnets Fe and FeSn, at 1.7 and 2.6 times the measured."}, "notes": ["BoltzTraP2 interpolated the bands from 3946 irreducible k-points. The sums over the Fermi surface are at 300 K, without spin–orbit coupling. The plasma frequency is Drude's, unscreened. All electrons are taken to have one mean free path λ, which isn't calculated. Correlations that make electrons heavier are left out.", "These are the figures of the magnetic order that is given, and can change much with that order."], "caution": "The crystal's structure or ground state is in some doubt; see the notes after the results.", "structure": {"cell": {"a": 17.71, "b": 5.217, "c": 6.832, "beta": 106.61}, "sites": [["Y", "4i", 0.09, 0, 0.4439], ["Y", "4i", 0.163, 0, 0.9739], ["Y", "4i", 0.2999, 0, 0.6834], ["Y", "4i", 0.4703, 0, 0.2128], ["Cu", "2a", 0, 0, 0], ["Ag", "4i", 0.315, 0, 0.2754]], "relaxed_in": "r²SCAN", "starting_structure": "a calculated one from the Alexandria database"}, "values": {"plasma_frequency_eV": 1.89, "rms_fermi_velocity_1e5_m_per_s": 2.02, "resistivity_times_mean_free_path_1e-16_ohm_m2": 29.3, "lowest_plasma_frequency_eV": 1.71, "highest_plasma_frequency_eV": 2.15, "resistivity_times_mean_free_path_along_best_axis_1e-16_ohm_m2": 24.1, "resistivity_times_mean_free_path_along_worst_axis_1e-16_ohm_m2": 33.8, "spin_polarisation_of_current_percent": 2}, "ground_state": {"method": "r²SCAN", "program": "dft", "energy_above_hull_meV_per_atom": 44, "magnetic_order": "ferromagnetic"}, "notes_on_the_results": {"notes": ["The plasma frequency is 2.15 eV at 27° from [10−1], 1.79 at 22° from [101] and 1.71 along b, with a root mean square of 1.89.", "The resistivity times λ is 24.1 × 10⁻¹⁶ Ω m² at 22° from c, 31.7 at 16° from [101] and 33.8 along b, with a harmonic mean of 29.3.", "The mean plasma frequency is 1.35 eV for the majority spin and 1.32 eV for the minority spin, which add in squares. In these sums the two spins have 0.48 and 0.44 states per eV and atom, with root-mean-square velocities of 2.00 and 2.04 × 10⁵ m/s. With one relaxation time, the current's spin polarisation is 2%, in favour of the majority spin.", "The remaining notes are on the crystal's structure and ground state.", "DFT often gives a metal weak moments that the real one lacks, so this one's may not be real."]}, "run_times": {"this_property": ["r²SCAN single point with band energies, 14 runs (11 atoms, 320 k-points, spin-polarised): from 49 s (bands at 69 k-points) to 96 s (bands at 789 k-points) on 16 vCPUs (AMD EPYC), summing to 18 min.", "BoltzTraP2, band interpolation and Boltzmann transport, 4 runs (11 atoms): from 4 s (17 bands, 69 irreducible k-points) to 11 s (18 bands, 1,403 irreducible k-points) on 4 vCPUs (AMD EPYC), summing to 24 s.", "BoltzTraP2, band interpolation and Boltzmann transport (11 atoms, 18 bands, 3,946 irreducible k-points): 44 s on 32 vCPUs (Intel Xeon).", "Together these used 5.2 vCPU-hours."]}}